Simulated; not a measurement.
{"formula": "Ti5TaCo4", "space_group": "P4/mmm", "property": "magnetic ground state among collinear orders", "method": {"name": "r²SCAN", "program": "dft", "known_error": "On metals of V to Ni other than oxides and halides in our tests, it told rightly whether a magnet has a net moment or is an antiferromagnet in 82 of 96, made strong magnets' net moments 14% too large on average, and gave moments to 13 of 22 that have no magnetic order. Its competing phases and elements may have used any of our builds. Put on one zero, their energies agreed within 0.13 meV per atom in nine of ten, but about one magnetic run in fifty ended in another state."}, "notes": ["The moments are spins alone, and a site's is that within a sphere whose radius is about 0.4 of its atom's shortest bond.", "A label such as Ti1 counts that element's sites, in the structure's order.", "The values with spin–orbit coupling rest on a further run, with no atom moved and the spins started along c. All the others leave it out.", "The polarisation is averaged over about 0.1 eV.", "Moments that are too large can reverse the polarisation's sign, as they do in iron.", "r²SCAN puts the magnetic metals Cr, Fe and Co too low in energy beside many of their compounds, so one that has been made can seem unstable, most of all where that element is among its competing phases.", "In our tests r²SCAN made most magnetic metals' net moments too large, a few by over half. A weak moment can be several times too large, and even a large one may not be real."], "caution": "Some of these results are doubtful; see the notes after them.", "structure": {"cell": {"a": 2.986, "c": 15.916}, "sites": [["Ti", "1a", 0, 0, 0], ["Ti", "2g", 0, 0, 0.1879], ["Ti", "2g", 0, 0, 0.3766], ["Ta", "1d", 0.5, 0.5, 0.5], ["Co", "2h", 0.5, 0.5, 0.0937], ["Co", "2h", 0.5, 0.5, 0.282]], "relaxed_in": "r²SCAN", "starting_structure": "a calculated one from the Alexandria database"}, "values": {"magnetic_order": "ferromagnetic", "kind_of_order_is_decided_in_this_method": false, "net_moment_μB_per_formula_unit": 3.33, "magnetisation_T": 0.27, "site_moments_μB": {"Ti1": -0.28, "Ti2": -0.29, "Ti3": -0.14, "Ta": -0.03, "Co1": 1.41, "Co2": 1.38}, "spin_polarisation_at_fermi_level_percent": 31, "with_spin_orbit": {"sizes_of_spin_moments_μB": {"Ti": {"from": 0.14, "to": 0.29}, "Co": 1.39}, "net_spin_moment_μB_per_formula_unit": 3.38}, "without_it_on_the_same_k_points": {"sizes_of_spin_moments_μB": {"Ti": {"from": 0.15, "to": 0.29}, "Co": 1.39}, "net_spin_moment_μB_per_formula_unit": 3.35}, "list_of_orders": [{"order": "parallel spins", "energy_meV_per_magnetic_atom": 0}, {"order": "spins opposed in none of the Co1–Co1 pairs at 2.99 Å, none of the Co1–Co2 pairs at 3.00 Å and all of the Co2–Co2 pairs at 6.94 Å", "energy_meV_per_magnetic_atom": 3.0}, {"order": "spins opposed in 1/5 of the Co1–Co1 pairs at 2.99 Å, none of the Co1–Co2 pairs at 3.00 Å and none of the Co2–Co2 pairs at 6.94 Å", "energy_meV_per_magnetic_atom": 17.3}, {"order": "spins opposed in all of the Co1–Co1 pairs at 2.99 Å, none of the Co1–Co2 pairs at 3.00 Å and all of the Co2–Co2 pairs at 6.94 Å", "energy_meV_per_magnetic_atom": 128}]}, "ground_state": {"method": "r²SCAN", "program": "dft", "energy_above_hull_meV_per_atom": 17}, "notes_on_the_results": {"notes": ["By their coarse meshes of k-points, the list's energies can be several meV off.", "The magnetic order is undecided, since the lowest states are too close to rank with confidence. One of them has opposed spins and no net moment, and the values are for another. The opposed moments on Ti are too small to count in the order's name, and over 0.5 μB they would make it ferrimagnetic.", "This is the lowest state found from 28 collinear starts. The list's distances and energies, per Co, are from rougher runs with fewer k-points, on the structure relaxed from parallel spins. With the two compared states relaxed and with the full k-points, the best other state lies 2.4 meV per Co higher. The list leaves out further states, from +21 up."]}}